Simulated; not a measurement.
{"formula": "EuPO4", "space_group": "P2_1/c", "property": "the elastic constants, and the bulk, shear and Young's moduli, in a hybrid", "method": {"name": "small strains in a hybrid, starting from the crystal as relaxed in r²SCANh", "program": "dft", "run_in": "r²SCANh", "as_run": ["The DFT code strained the relaxed crystal in r²SCANh. Its stresses aren't corrected for its coarse k-mesh, since r²SCAN may not hold this insulator's state."], "in_general": "The crystal is strained slightly along each independent direction, in the hybrid that relaxed it and its own magnetic order. Each cell's atoms are relaxed on a coarse k-mesh, and r²SCAN's change of stress on a fine one corrects for that, except in a magnetic or correlated insulator, or where a strain nearly closes r²SCAN's gap. The moduli are Hill's means at 0 K. The DFT code relaxes the crystal and each strained cell's atoms, and gives the stresses. Our own scripts combine them and fit the constants."}, "notes": ["The DFT code strained the relaxed crystal in r²SCANh. Its stresses aren't corrected for its coarse k-mesh, since r²SCAN may not hold this insulator's state."], "structure": {"cell": {"a": 6.341, "b": 6.879, "c": 8.022, "beta": 126.29}, "sites": [["Eu", "4e", 0.1851, 0.1579, 0.2802], ["P", "4e", 0.3104, 0.6625, 0.1971], ["O", "4e", 0.1198, 0.6641, 0.6168], ["O", "4e", 0.1879, 0.5048, 0.2498], ["O", "4e", 0.3399, 0.6031, 0.0276], ["O", "4e", 0.4087, 0.2121, 0.1218]], "relaxed_in": "r²SCANh", "starting_structure": "a measured one from the Crystallography Open Database"}, "values": {"bulk_modulus_in_GPa": 128, "shear_modulus_in_GPa": 64, "Young's_modulus_in_GPa": 164}, "notes_on_the_results": {"notes": ["Elastic constants in GPa (atoms relaxed under strains of about 1%, x along a and y in the plane of a and b): C₁₁ = 261, C₁₂ = 72.7, C₁₃ = 80.8, C₂₂ = 239, C₂₃ = 79.4, C₃₃ = 203, C₄₄ = 59.3, C₅₅ = 56.8, C₆₆ = 56.1, C₁₅ = 1.6, C₂₅ = −17.3, C₃₅ = −17.6, C₄₆ = −13.6.", "A polycrystal, by Hill's mean: bulk modulus 128 GPa, shear modulus 63.5 GPa, Young's modulus 164 GPa, Poisson's ratio 0.29."]}, "run_times": {"this_calculation": ["r²SCANh relaxation in a fixed cell for the elastic constants, 9 runs (24 atoms, 36 k-points, spin-polarised): from 82 s (4 steps) to 5.0 min (7 steps) on 16 vCPUs, summing to 30 min."]}}